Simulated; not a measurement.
{"material": "ScAg on AlGaN₂(000-1)", "family": "contacts to nitride semiconductors", "design": {"semiconductor": "AlGaN2", "face": "(000-1)", "contact": "ScAg"}, "name": "ScAg on AlGaN₂(000-1)", "semiconductor": "AlGaN2", "semiconductor_face": "(000-1)", "contact": "ScAg", "contact_structure": "relaxed from COD 1509537", "contact_space_group": "Pm-3m", "spin": "none, so any magnetic order is left out", "terminating_element": null, "segregated_element": null, "method": "Periodic cells of alternating semiconductor and contact, each with two interfaces and its own orientation of the contact, which takes the strain. The learned potential PET-MAD chose each cell's endings and arrangement. Our DFT code then relaxed all but the semiconductor's middle in r²SCAN (PAW, 480 eV). A barrier joins r²SCAN's Fermi level to the bulk's HSE06 band edges through the electrostatic potential in that middle, with spin–orbit coupling in the valence edge. It is the named face's, and the interface energy is the mean of that face's and the opposite one's. The interface energy is against the bulk semiconductor and the strained contact, whose strain energy is the learned potential's, at the chemical potentials given, which are in the middle of any range that is left free, and against the pure element for any added atoms. That with no reservoir has each cell at the potentials that favour it least, of those that the two crystals allow with the difference between the two mixed elements held as given. A relaxation has settled once its forces are under 0.12 eV/Å and the next step promises under 0.03 eV, or once they are under 0.35 eV/Å and two steps have gained under 0.03 eV.", "check_against_measurements": {"summary": "This method failed its comparison with measurements on such contacts. Against published electron barriers of 13 contacts on GaN and AlN, it was 1.16 eV off (root mean square), though studies of n-type and p-type layers differ by more than that among themselves. Within one study, the difference between two contacts was 1.00 eV off, which is worse than the 0.42 eV of predicting none. AlGaN₂, BN, most compounds and interface energies are unchecked. That comparison came before the search was made to favour stoichiometric faces, and a rerun of most of its cases was still worse than predicting none. The calculated gaps of GaN and AlN are 3.15 and 5.61 eV, against a measured 3.43 (Liu et al., MRS Proceedings) and 6.02 (Physical Review B 82, 075208, 2010). So these values are this method's, and aren't known to be a real contact's.", "properties": {}}, "notes": ["across this face the ordered alloy is a stack of pure planes, and each face is tried with only three of its four endings, so which parent compound's layer the contact meets, and a surplus of up to a plane, needn't be a preference", "on this polar face the barrier is rough, as the potential's slope in the semiconductor's middle is followed in a straight line to the face", "every interface is clean and at 0 K; the search lets the outer 3 to 4 Å of each crystal mix, which for a reactive metal can take up most or all of the contact, as that may be only 11 Å thick", "the search is short and can miss the lowest arrangement, and the barriers have no image lowering or band bending", "the k-mesh is shifted to leave out the zone's centre, so states at a band's very edge aren't sampled; a negative barrier means that the Fermi level lies in the band, and its size is rough", "VASP supplied the band edges' small steps from the k-mesh to the true extrema, and the spin–orbit shift", "the two mixed elements' chemical potentials differ as the energies of formation of AlN and GaN do, or as nearly as the contact allows", "in choosing the cells, any more or less N than a stoichiometric face has was priced at whichever end of the semiconductor's range of chemical potentials favours it least", "AlGaN₂ is an ordered crystal, which stands for the alloy with equal parts", "the search could add or remove outer atoms, so the element that meets the contact needn't be the one that usually ends this face"], "caution": "Some of these results are doubtful; see the notes after them.", "electron_barrier_eV": 1.31, "hole_barrier_eV": 2.87, "hse06_band_gap_eV": 4.18, "interface_energy_J_per_m2": -0.35, "interface_energy_with_no_reservoir_J_per_m2": 0.28, "values_are": "means over the cells", "cells_without_a_result": 0, "barrier_standard_error_eV": 0.27, "barrier_standard_error_is": "from the 0.27 eV by which such a contact's cells usually scatter", "chemical_potentials_against_the_elements_eV": {"Al": -2.6, "Ga": -0.65, "N": -0.65, "Sc": -0.29, "Ag": -0.29}, "cells": [{"contact_face": "(111)", "contact_strains_percent": [-0.5, -0.5], "area_angstrom2": 60.0, "formula": "Ag18Al29Ga28N63Sc21", "electron_barrier_eV": 1.31, "hole_barrier_eV": 2.87, "interface_energy_J_per_m2": -0.35, "rough_electron_barrier_at_the_opposite_face_eV": 0.84, "k_mesh": [4, 4, 1], "largest_force_eV_per_angstrom": 0.388, "relaxation_settled": false, "thickest_mixed_layer_angstrom": 0.9, "contact_atoms": 39, "contact_atoms_over_3.6_angstrom_from_the_semiconductors": 21, "structure_from_the_learned_potential": {"lattice_angstrom": [[6.291, 5.448, 0.0], [-7.864, 2.724, 0.0], [-0.946, -3.266, 35.413]], "species": ["Ag", "Ag", "Sc", "Ag", "Sc", "Ag", "Ag", "Ag", "Sc", "Sc", "Al", "Sc", "N", "Sc", "N", "N", "N", "N", "N", "Al", "N", "Al", "Sc", "Ga", "Ga", "Ga", "N", "N", "N", "N", "N", "N", "N", "Ga", "Ga", "Ga", "Ga", "Al", "Al", "Al", "Al", "Al", "Al", "Al", "N", "N", "N", "N", "N", "N", "N", "Ga", "Ga", "Ga", "Ga", "Ga", "Ga", "Ga", "N", "N", "N", "N", "N", "N", "N", "Al", "Al", "Al", "Al", "Al", "Al", "Al", "N", "N", "N", "N", "N", "N", "N", "Ga", "Ga", "Ga", "Ga", "Ga", "Ga", "Ga", "N", "N", "N", "N", "N", "N", "N", "Al", "Al", "Al", "Al", "Al", "Al", "Al", "N", "N", "N", "N", "N", "N", "N", "Ga", "Ga", "Ga", "Ga", "Ga", "Ga", "Ga", "N", "N", "N", "N", "N", "N", "N", "Al", "Al", "Al", "Al", "Sc", "Al", "Sc", "N", "N", "N", "N", "N", "N", "N", "Sc", "Sc", "Sc", "Ag", "Ag", "Ag", "Ag", "Ag", "Ag", "Sc", "Sc", "Sc", "Ag", "Ag", "Ag", "Sc", "Sc", "Sc", "Ag", "Ag", "Ag", "Sc", "Sc", "Sc"], "cartesian_positions_angstrom": [[5.06, 5.008, -15.442], [-5.58, 2.618, -14.773], [-2.6, 2.4, -14.278], [0.2, 3.678, -13.634], [-1.101, 6.214, -13.293], [1.663, 6.083, -13.106], [-4.65, 5.208, -14.747], [-0.142, 0.911, -13.188], [3.779, 4.496, -12.923], [1.562, 2.41, -11.246], [0.224, 5.152, -10.851], [-4.739, 2.325, -10.898], [-1.408, 6.084, -11.178], [-1.431, 2.32, -10.893], [1.505, 6.059, -9.829], [3.365, 3.411, -11.252], [0.162, 3.46, -10.07], [-6.32, 3.382, -10.061], [-1.454, 0.513, -9.874], [-1.536, 7.95, -10.765], [-3.076, 3.364, -10.369], [-2.996, 5.225, -10.594], [3.173, 4.823, -9.684], [-6.276, 3.553, -8.094], [-1.487, 0.861, -7.918], [-3.114, 3.527, -8.333], [-1.521, 8.109, -7.267], [-3.151, 5.526, -8.771], [1.628, 2.639, -7.319], [3.16, 5.324, -7.384], [-0.073, 5.366, -7.279], [-1.568, 2.736, -7.42], [-4.644, 2.732, -7.399], [-1.795, 6.207, -7.541], [0.088, 3.58, -8.086], [3.478, 3.296, -7.314], [1.478, 6.314, -7.907], [-4.688, 2.747, -5.445], [-3.145, 5.466, -5.266], [-1.584, 2.741, -5.455], [0.015, 5.413, -5.365], [0.032, 0.009, -5.365], [1.54, 2.692, -5.38], [3.149, 5.454, -5.409], [-6.264, 3.622, -4.824], [3.09, 3.654, -4.785], [-3.133, 3.629, -4.821], [-1.536, 6.362, -4.792], [-1.568, 0.916, -4.869], [-0.013, 3.605, -4.831], [1.583, 6.368, -4.875], [-6.291, 3.632, -2.846], [3.145, 3.632, -2.846], [-3.145, 3.632, -2.846], [-1.573, 6.356, -2.846], [-1.573, 0.908, -2.846], [0.0, 3.632, -2.846], [1.573, 6.356, -2.846], [-4.718, 2.724, -2.178], [-3.145, 5.448, -2.178], [-1.573, 2.724, -2.178], [0.0, 5.448, -2.178], [0.0, 0.0, -2.178], [1.573, 2.724, -2.178], [3.145, 5.448, -2.178], [-4.718, 2.724, -0.286], [-3.145, 5.448, -0.286], [-1.573, 2.724, -0.286], [0.0, 5.448, -0.286], [0.0, 0.0, -0.286], [1.573, 2.724, -0.286], [3.145, 5.448, -0.286], [-6.291, 3.632, 0.286], [3.145, 3.632, 0.286], [-3.145, 3.632, 0.286], [-1.573, 6.356, 0.286], [-1.573, 0.908, 0.286], [0.0, 3.632, 0.286], [1.573, 6.356, 0.286], [-6.291, 3.632, 2.252], [3.145, 3.632, 2.252], [-3.145, 3.632, 2.252], [-1.573, 6.356, 2.252], [-1.573, 0.908, 2.252], [0.0, 3.632, 2.252], [1.573, 6.356, 2.252], [-4.718, 2.724, 2.919], [-3.145, 5.448, 2.919], [-1.573, 2.724, 2.919], [0.0, 5.448, 2.919], [0.0, 0.0, 2.919], [1.573, 2.724, 2.919], [3.145, 5.448, 2.919], [-4.718, 2.729, 4.796], [-3.15, 5.452, 4.806], [-1.568, 2.727, 4.801], [0.003, 5.445, 4.799], [0.007, 0.0, 4.808], [1.576, 2.725, 4.806], [3.142, 5.443, 4.803], [-6.281, 3.636, 5.402], [3.138, 3.631, 5.415], [-3.146, 3.631, 5.384], [-1.566, 6.347, 5.382], [-1.579, 0.908, 5.372], [0.005, 3.633, 5.41], [1.569, 6.363, 5.392], [-1.598, 0.899, 7.299], [-3.138, 3.65, 7.315], [1.571, 6.384, 7.327], [-1.568, 6.338, 7.316], [-6.285, 3.646, 7.353], [0.024, 3.625, 7.364], [3.123, 3.614, 7.381], [-1.588, 8.164, 7.934], [-1.58, 2.716, 7.99], [3.119, 5.458, 8.012], [-3.131, 5.45, 8.018], [0.02, 5.465, 8.058], [-4.69, 2.747, 8.062], [1.555, 2.699, 8.104], [-1.568, 2.666, 9.836], [3.049, 5.428, 9.878], [0.129, 5.414, 9.919], [-4.65, 2.787, 9.929], [6.193, 5.424, 9.969], [1.531, 2.68, 10.056], [-3.177, 5.44, 10.111], [2.991, 3.708, 10.493], [-0.064, 3.609, 10.511], [-1.797, 0.958, 10.584], [-6.206, 3.565, 10.654], [1.588, 6.466, 10.676], [-3.021, 3.449, 10.817], [-1.306, 6.212, 10.901], [0.049, 7.388, 12.107], [-1.216, 4.296, 12.101], [-3.05, 1.613, 12.116], [3.228, 3.916, 12.717], [1.06, 2.473, 13.868], [-2.088, 6.178, 14.081], [-4.083, 4.106, 14.097], [0.736, 5.34, 14.226], [-1.127, 0.732, 14.183], [-6.365, 2.514, 15.268], [-1.306, 3.548, 15.305], [3.184, 4.194, 15.402], [-3.584, 1.606, 15.41], [1.138, 2.568, 16.78], [-1.989, 6.122, 16.866], [-1.154, 0.777, 17.107], [-4.049, 4.11, 17.117], [0.788, 5.332, 17.649], [-6.259, 2.594, 18.013], [-1.408, 3.578, 18.271], [3.244, 4.045, 18.31], [-3.246, 1.638, 19.213], [0.937, 2.135, 19.586], [-2.052, 6.803, 19.576]]}, "structure_relaxed_in_r2scan": {"lattice_angstrom": [[6.291, 5.448, 0.0], [-7.864, 2.724, 0.0], [-0.944, -3.145, 35.262]], "species": ["Ag", "Ag", "Sc", "Ag", "Sc", "Ag", "Ag", "Ag", "Sc", "Sc", "Al", "Sc", "N", "Sc", "N", "N", "N", "N", "N", "Al", "N", "Al", "Sc", "Ga", "Ga", "Ga", "N", "N", "N", "N", "N", "N", "N", "Ga", "Ga", "Ga", "Ga", "Al", "Al", "Al", "Al", "Al", "Al", "Al", "N", "N", "N", "N", "N", "N", "N", "Ga", "Ga", "Ga", "Ga", "Ga", "Ga", "Ga", "N", "N", "N", "N", "N", "N", "N", "Al", "Al", "Al", "Al", "Al", "Al", "Al", "N", "N", "N", "N", "N", "N", "N", "Ga", "Ga", "Ga", "Ga", "Ga", "Ga", "Ga", "N", "N", "N", "N", "N", "N", "N", "Al", "Al", "Al", "Al", "Al", "Al", "Al", "N", "N", "N", "N", "N", "N", "N", "Ga", "Ga", "Ga", "Ga", "Ga", "Ga", "Ga", "N", "N", "N", "N", "N", "N", "N", "Al", "Al", "Al", "Al", "Sc", "Al", "Sc", "N", "N", "N", "N", "N", "N", "N", "Sc", "Sc", "Sc", "Ag", "Ag", "Ag", "Ag", "Ag", "Ag", "Sc", "Sc", "Sc", "Ag", "Ag", "Ag", "Sc", "Sc", "Sc", "Ag", "Ag", "Ag", "Sc", "Sc", "Sc"], "cartesian_positions_angstrom": [[5.149, 4.793, -15.413], [-5.781, 2.261, -14.644], [-2.645, 2.144, -14.108], [0.032, 3.452, -13.504], [-1.244, 5.894, -13.357], [1.554, 5.855, -12.923], [-4.384, 4.528, -14.769], [-0.317, 0.625, -13.027], [3.692, 3.923, -13.092], [1.428, 2.661, -11.048], [0.008, 5.469, -10.55], [-4.788, 2.678, -10.857], [-1.57, 6.328, -9.887], [-1.534, 2.738, -10.79], [1.485, 6.373, -9.811], [3.296, 3.455, -11.036], [0.076, 3.714, -9.904], [-6.378, 3.602, -9.975], [-1.502, 0.875, -9.84], [-1.62, 8.096, -10.544], [-3.161, 3.678, -9.98], [-2.898, 5.362, -10.836], [3.14, 5.441, -10.562], [-6.288, 3.623, -8.036], [-1.539, 0.932, -7.934], [-3.161, 3.636, -8.045], [-1.553, 8.185, -7.27], [-3.13, 5.441, -7.271], [1.551, 2.706, -7.286], [3.146, 5.459, -7.273], [-0.013, 5.448, -7.249], [-1.588, 2.755, -7.28], [-4.715, 2.757, -7.284], [-1.562, 6.372, -7.973], [-0.003, 3.653, -7.984], [3.147, 3.613, -7.58], [1.534, 6.386, -7.914], [-4.715, 2.739, -5.399], [-3.114, 5.419, -5.379], [-1.568, 2.725, -5.393], [0.008, 5.452, -5.379], [0.01, -0.009, -5.392], [1.543, 2.701, -5.369], [3.145, 5.464, -5.36], [-6.292, 3.624, -4.801], [3.151, 3.62, -4.842], [-3.135, 3.621, -4.799], [-1.572, 6.35, -4.797], [-1.572, 0.9, -4.814], [-0.001, 3.636, -4.803], [1.585, 6.368, -4.803], [-6.291, 3.632, -2.846], [3.145, 3.632, -2.846], [-3.145, 3.632, -2.846], [-1.573, 6.356, -2.846], [-1.573, 0.908, -2.846], [0.0, 3.632, -2.846], [1.573, 6.356, -2.846], [-4.718, 2.724, -2.178], [-3.145, 5.448, -2.178], [-1.573, 2.724, -2.178], [0.0, 5.448, -2.178], [0.0, 0.0, -2.178], [1.573, 2.724, -2.178], [3.145, 5.448, -2.178], [-4.718, 2.724, -0.286], [-3.145, 5.448, -0.286], [-1.573, 2.724, -0.286], [0.0, 5.448, -0.286], [0.0, 0.0, -0.286], [1.573, 2.724, -0.286], [3.145, 5.448, -0.286], [-6.291, 3.632, 0.286], [3.145, 3.632, 0.286], [-3.145, 3.632, 0.286], [-1.573, 6.356, 0.286], [-1.573, 0.908, 0.286], [0.0, 3.632, 0.286], [1.573, 6.356, 0.286], [-6.291, 3.632, 2.252], [3.145, 3.632, 2.252], [-3.145, 3.632, 2.252], [-1.573, 6.356, 2.252], [-1.573, 0.908, 2.252], [0.0, 3.632, 2.252], [1.573, 6.356, 2.252], [-4.718, 2.724, 2.919], [-3.145, 5.448, 2.919], [-1.573, 2.724, 2.919], [0.0, 5.448, 2.919], [0.0, 0.0, 2.919], [1.573, 2.724, 2.919], [3.145, 5.448, 2.919], [-4.72, 2.729, 4.806], [-3.152, 5.452, 4.817], [-1.569, 2.728, 4.811], [0.002, 5.443, 4.81], [0.006, -0.0, 4.82], [1.577, 2.725, 4.821], [3.14, 5.442, 4.815], [-6.282, 3.634, 5.389], [3.141, 3.632, 5.406], [-3.146, 3.632, 5.373], [-1.567, 6.346, 5.369], [-1.58, 0.91, 5.358], [0.003, 3.634, 5.401], [1.568, 6.365, 5.381], [-1.598, 0.9, 7.306], [-3.138, 3.649, 7.326], [1.569, 6.386, 7.332], [-1.566, 6.335, 7.327], [-6.284, 3.644, 7.363], [0.025, 3.627, 7.377], [3.127, 3.612, 7.403], [-1.589, 8.162, 7.911], [-1.578, 2.717, 7.974], [3.117, 5.461, 7.99], [-3.127, 5.446, 8.011], [0.023, 5.464, 8.041], [-4.69, 2.746, 8.042], [1.556, 2.7, 8.081], [-1.573, 2.672, 9.84], [3.039, 5.439, 9.877], [0.126, 5.418, 9.927], [-4.646, 2.775, 9.937], [6.192, 5.437, 9.975], [1.532, 2.686, 10.067], [-3.163, 5.433, 10.146], [3.002, 3.713, 10.452], [-0.066, 3.608, 10.48], [-1.799, 0.957, 10.548], [-6.206, 3.573, 10.616], [1.583, 6.46, 10.65], [-3.026, 3.443, 10.786], [-1.308, 6.242, 10.856], [0.026, 7.428, 12.132], [-1.163, 4.256, 12.15], [-3.012, 1.577, 12.156], [3.291, 3.89, 12.702], [1.197, 2.36, 13.849], [-2.023, 6.111, 14.145], [-3.976, 3.987, 14.037], [0.867, 5.272, 14.16], [-1.015, 0.68, 14.117], [-6.262, 2.37, 15.278], [-1.168, 3.459, 15.226], [3.28, 4.13, 15.394], [-3.476, 1.522, 15.495], [1.251, 2.478, 16.741], [-1.886, 6.042, 16.929], [-0.988, 0.649, 17.015], [-3.963, 4.047, 17.004], [0.896, 5.274, 17.574], [-6.132, 2.556, 18.062], [-1.314, 3.492, 18.1], [3.323, 3.944, 18.288], [-3.064, 1.509, 19.036], [0.861, 2.103, 19.505], [-1.999, 6.84, 19.63]]}}], "notes_on_the_results": {"notes": ["in cell 1 one or more of the contact's atoms have at least four N neighbours, as in their nitride, which the mixed layer's thickness can miss; the barrier is that of this reacted interface", "in cell 1 the two interfaces together hold much more N than the semiconductor's formula gives, as the search could add and remove atoms; a real contact with less N to draw on could have another barrier", "the relaxation of cell 1 stopped before it had settled, so those values aren't a fully relaxed interface's", "a negative interface energy may mean that the two crystals gain by reacting, or may come from where a free chemical potential was put in its range. The barrier is that of the arrangements found, and another search could give a different one", "the search could add or remove atoms at the chemical potentials given, as if from a reservoir, and the interface energy includes what that gained; had the two crystals been their only source, with pure elements left over or the alloy's proportions shifted, the same cells would give 0.28 J/m², or less if those elements reacted in turn"]}, "run_times": ["structure search with the learned potential PET-MAD, 2 runs (159 to 170 atoms): 855 to 857 s each on 16 vCPUs (AMD EPYC).", "r²SCAN relaxation in our DFT code (159 atoms): 889 s on 16 vCPUs (Intel Xeon).", "r²SCAN single point in our DFT code (159 atoms): 1,886 s on 16 vCPUs (Intel Xeon)."]}